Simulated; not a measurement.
{"formula": "NaPaCl14", "space_group": "P1", "property": "electric field gradients and quadrupole couplings", "method": {"name": "r²SCAN+rVV10", "program": "dft", "known_error": "In our tests on 74 crystals, 83 quadrupole couplings of various elements lay typically 10% from the measured ones, and within 25% four times in five, though small ones can be far off."}, "notes": ["The gradients are for atoms at rest. Vzz is the tensor's principal value of largest size. A coupling is the size of eQVzz/h, for the isotope's tabulated quadrupole moment Q (Stone, IAEA, INDC(NDS)-0833, 2021). A site's number counts its element's sites in the structure's order. The gradients are calculated with harder PAW data than usual, which can change the gradients at elements other than Pa by about a tenth.", "Spin–orbit coupling is left out, which can move the gradients at and beside Pa. In our tests it moved some heavy elements' by next to nothing, and Bi's in Bi₂Se₃ by over half.", "The remaining notes are on the crystal's structure and ground state.", "Few compounds of Pa have been made, so a missing competing phase is likelier than usual.", "Where empty 5f levels set the gap, that in r²SCAN+rVV10 can be far narrower than a hybrid functional's, and we haven't tested it against measurement.", "With spin–orbit coupling a gap in r²SCAN+rVV10 is usually too narrow, so it needn't be nearer the real one than the gap without."], "caution": "The crystal's structure or ground state is in some doubt; see the notes after the results.", "structure": {"cell": {"a": 6.731, "b": 6.509, "c": 10.72, "alpha": 92.62, "beta": 97.07, "gamma": 91.93}, "sites": [["Na", "1a", 0, 0, 0], ["Pa", "1a", 0.6384, 0.4684, 0.9256], ["Cl", "1a", -0.045, 0.6373, 0.8583], ["Cl", "1a", 0.2496, -0.0028, 0.2564], ["Cl", "1a", 0.2158, 1.0126, 0.6515], ["Cl", "1a", 0.0632, 0.2367, 0.5668], ["Cl", "1a", 0.1314, 0.7124, 0.1963], ["Cl", "1a", 0.3246, 0.2882, 0.9879], ["Cl", "1a", 0.4208, 0.3982, 0.3413], ["Cl", "1a", 0.4286, 0.6052, 0.7388], ["Cl", "1a", 0.5993, 0.7963, 1.0576], ["Cl", "1a", 0.8702, 0.7386, 0.4011], ["Cl", "1a", 0.7258, 0.1435, 0.805], ["Cl", "1a", 0.6305, 0.2552, 0.451], ["Cl", "1a", 0.714, 0.771, 0.5476], ["Cl", "1a", 0.8454, 0.3311, 0.123]], "relaxed_in": "r²SCAN+rVV10", "starting_structure": "a calculated one from the Alexandria database"}, "values": {"sites": {"Na": {"Vzz_1e21_V_per_m2": -0.71, "asymmetry": 0.45, "isotope": "23Na", "quadrupole_coupling_size_MHz": 1.77, "highest_NQR_line_MHz": 0.917}, "Pa": {"Vzz_1e21_V_per_m2": -4.41, "asymmetry": 0.57, "Vzz_axis": "at 56° to its shortest bond (to Cl)"}, "Cl1": {"Vzz_1e21_V_per_m2": 4.3, "asymmetry": 0.41, "isotope": "35Cl", "quadrupole_coupling_size_MHz": 8.49, "highest_NQR_line_MHz": 4.36}, "Cl2": {"Vzz_1e21_V_per_m2": 55.8, "asymmetry": 0.05, "isotope": "35Cl", "quadrupole_coupling_size_MHz": 110, "highest_NQR_line_MHz": 55.2}, "Cl3": {"Vzz_1e21_V_per_m2": 55.5, "asymmetry": 0.01, "isotope": "35Cl", "quadrupole_coupling_size_MHz": 110, "highest_NQR_line_MHz": 54.8}, "Cl4": {"Vzz_1e21_V_per_m2": 54.3, "asymmetry": 0.04, "isotope": "35Cl", "quadrupole_coupling_size_MHz": 107, "highest_NQR_line_MHz": 53.6}, "Cl5": {"Vzz_1e21_V_per_m2": 49.4, "asymmetry": 0.04, "isotope": "35Cl", "quadrupole_coupling_size_MHz": 97.5, "highest_NQR_line_MHz": 48.8}, "Cl6": {"Vzz_1e21_V_per_m2": 5.4, "asymmetry": 0.23, "isotope": "35Cl", "quadrupole_coupling_size_MHz": 10.7, "highest_NQR_line_MHz": 5.38}, "Cl7": {"Vzz_1e21_V_per_m2": 51.0, "asymmetry": 0.16, "isotope": "35Cl", "quadrupole_coupling_size_MHz": 101, "highest_NQR_line_MHz": 50.6}, "Cl8": {"Vzz_1e21_V_per_m2": 3.78, "asymmetry": 0.09, "isotope": "35Cl", "quadrupole_coupling_size_MHz": 7.46, "highest_NQR_line_MHz": 3.74}, "Cl9": {"Vzz_1e21_V_per_m2": 3.33, "asymmetry": 0.76, "isotope": "35Cl", "quadrupole_coupling_size_MHz": 6.57, "highest_NQR_line_MHz": 3.58}, "Cl10": {"Vzz_1e21_V_per_m2": 54.7, "asymmetry": 0.01, "isotope": "35Cl", "quadrupole_coupling_size_MHz": 108, "highest_NQR_line_MHz": 54.0}, "Cl11": {"Vzz_1e21_V_per_m2": 3.63, "asymmetry": 0.73, "isotope": "35Cl", "quadrupole_coupling_size_MHz": 7.16, "highest_NQR_line_MHz": 3.88}, "Cl12": {"Vzz_1e21_V_per_m2": 56.6, "asymmetry": 0.01, "isotope": "35Cl", "quadrupole_coupling_size_MHz": 112, "highest_NQR_line_MHz": 55.9}, "Cl13": {"Vzz_1e21_V_per_m2": 54.4, "asymmetry": 0.01, "isotope": "35Cl", "quadrupole_coupling_size_MHz": 108, "highest_NQR_line_MHz": 53.8}, "Cl14": {"Vzz_1e21_V_per_m2": 3.65, "asymmetry": 0.48, "isotope": "35Cl", "quadrupole_coupling_size_MHz": 7.21, "highest_NQR_line_MHz": 3.74}}}, "ground_state": {"method": "r²SCAN+rVV10", "program": "dft", "energy_above_hull_meV_per_atom": 37, "magnetic_order": "none"}, "notes_on_the_results": {"notes": ["The remaining notes are on the crystal's structure and ground state.", "The crystal's relaxation moved far from the starting structure.", "Started from a learned potential's guess instead, DFT relaxes the crystal into another form, with space group P1 and 29.19 Å³ per atom, which is 8 meV per atom lower, and which the energy above the hull doesn't count."]}, "run_times": {"this_property": ["r²SCAN+rVV10 single point with electric field gradients (16 atoms, 90 k-points, 800 eV cutoff): 5.4 min on 16 vCPUs (Intel Xeon)."]}}